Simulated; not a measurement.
{"formula": "Ni4Pd5Cu", "space_group": "P4/mmm", "property": "Bader charges", "method": {"name": "r²SCAN, with Bader's analysis of the density", "program": "our DFT code", "known_error": "In our tests on over 100 crystals, our DFT code's and VASP's mean charges of an element differed by 0.01 e in the median, and by about 0.3 e at most, in perchlorates, where our DFT code's match a calculation with all the electrons."}, "notes": ["A Bader charge is not an oxidation state: in a salt it's usually smaller, and in an alloy it also counts how the atoms share the space.", "Our own script averages the atoms' charges, and gives any maximum of the density on a bond between two like atoms of a non-metal or metalloid to those atoms.", "Electrons between the atoms, as in an electride, count as an atom's unless the density has a maximum there.", "The remaining notes are on the crystal's structure and ground state.", "r²SCAN can give a metal moments that are too large, or that the real one lacks, and can choose the wrong order."], "caution": "The crystal's structure or ground state is in some doubt; see the notes after the results.", "values": {"mean_charges_e": {"Ni": 0.28, "Pd": -0.27, "Cu": 0.23}, "mean_basin_volumes_Å3": {"Ni": 10.8, "Pd": 15.1, "Cu": 11.1}}, "structure": {"cell": {"a": 2.705, "c": 17.765}, "sites": [["Ni", "2g", 0, 0, 0.0995], ["Ni", "2g", 0, 0, 0.2993], ["Pd", "1c", 0.5, 0.5, 0], ["Pd", "2h", 0.5, 0.5, 0.1997], ["Pd", "2h", 0.5, 0.5, 0.398], ["Cu", "1b", 0, 0, 0.5]], "relaxed_in": "r²SCAN", "starting_structure": "a calculated one from the Alexandria database"}, "ground_state": {"method": "r²SCAN", "program": "our DFT code", "energy_above_hull_meV_per_atom": 45, "magnetic_order": "ferromagnetic", "kind_of_order_is_decided_in_this_method": false}, "notes_on_the_results": {"notes": ["The remaining notes are on the crystal's structure and ground state.", "The crystal's relaxation moved far from the starting structure.", "The magnetic order is undecided, since the lowest states are too close to rank with confidence."]}, "run_times": {"this_property": ["Our DFT code, r²SCAN single point with Bader charges (10 atoms, 676 k-points, spin-polarised): 3.2 min on 4 vCPUs (Intel Xeon)."]}}